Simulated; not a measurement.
{"formula": "Ag2ClF", "space_group": "Cmce", "property": "spin–orbit splittings at the band edges", "method": {"name": "r²SCAN with spin–orbit coupling", "program": "dft", "known_error": "In our tests on 11 semiconductors with no atom heavier than tellurium, r²SCAN's split-off energies were typically 5% under the measured ones (in Carrier and Wei, arXiv:cond-mat/0403409), while its gaps are usually too narrow, and its spin splittings have had only one test against measurement (Sakano et al., arXiv:1205.3005)."}, "notes": ["The bands, and so the gap, were made self-consistent with spin–orbit coupling, with no atom moved.", "The crystal has an inversion, which with time reversal keeps every level twofold, so no band's spins are split.", "Coordinates of k are in the reciprocal axes of the conventional cell.", "The remaining notes are on the crystal's structure and ground state.", "r²SCAN puts Cu's and Ag's filled d levels too high, so such a compound's gap is typically 1 to 2 eV too narrow, and can close."], "values": {"r²SCAN_gap_without_the_coupling_eV": 1.23, "r²SCAN_gap_with_the_coupling_eV": 1.19, "valence_top_at": "near k = (0, 0, 0.17)", "conduction_bottom_at": "Γ", "valence_spin_splitting_meV": 0, "valence_spin_splitting_coefficient_α_eV_Å": 0, "conduction_spin_splitting_meV": 0, "conduction_spin_splitting_coefficient_α_eV_Å": 0}, "structure": {"cell": {"a": 5.943, "b": 15.231, "c": 7.033}, "sites": [["Ag", "8e", 0.25, 0.1884, 0.25], ["Ag", "8f", 0, 0.0501, 0.7287], ["Cl", "8f", 0, 0.179, 0.9237], ["F", "8f", 0, 0.0801, 0.3884]], "relaxed_in": "r²SCAN", "starting_structure": "a calculated one from the Alexandria database"}, "ground_state": {"method": "r²SCAN", "program": "dft", "energy_above_hull_meV_per_atom": 38, "magnetic_order": "none"}, "notes_on_the_results": {"notes": ["Without the coupling, neither edge is a threefold level that lies clear of the other bands, so no split-off energy is given."]}, "run_times": {"this_property": ["r²SCAN+SOC single point with band energies (16 atoms, 36 k-points, with a search for the band edges over many further k-points): 20 s on 16 vCPUs (Intel Xeon)."]}}